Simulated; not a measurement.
{"formula": "AgCu2PS4", "space_group": "I-42m", "property": "surface energy and band edges", "of": {"face": "(1 1 2)", "terminations": ["S, with AgCu2P at 2.08 Å beneath it as cut", "2 S, with S at 0.25 Å beneath it as cut"]}, "method": {"name": "r²SCAN on a slab, with HSE06 for the band edges that are marked so", "program": "dft", "known_error": "In our tests on ten faces, ionisation energies were on average 0.4 eV off in HSE06 and 0.8 in r²SCAN, and up to 1.1 and 1.7 too low (MgO), and seven faces' affinities 0.3 and 0.4 eV off on average, and up to 0.9 and 1.2; the surface energy is untested."}, "notes": ["The cut parts a slightly buckled plane of atoms, and a face that ends in the whole plane can have very different values.", "The cut breaks 8.2 Cu–S (2.30 Å) and 4.1 Ag–S (2.55 Å) bonds per nm², for the two new faces together.", "The slab's two sides differ, so its energy and stress are their means, and any pair of numbers is in the order of the terminations.", "The slab is bare and stoichiometric. A learned potential (PET-OMat) chose its cut and starting positions, from which r²SCAN relaxed it, with its middle held. A reconstruction may have been missed.", "The remaining notes are on the crystal's structure and ground state.", "r²SCAN puts Cu's and Ag's filled d levels too high, so such a compound's gap is typically 0.6 to 1.1 eV too narrow, and can close."], "caution": "Some of these results are doubtful; see the notes after them.", "structure": {"cell": {"a": 5.503, "c": 9.73}, "sites": [["Ag", "2a", 0, 0, 0], ["Cu", "4d", 0, 0.5, 0.25], ["P", "2b", 0, 0, 0.5], ["S", "8i", 0.2139, 0.2139, 0.3722]], "relaxed_in": "r²SCAN", "starting_structure": "a calculated one from the Alexandria database", "slab": {"atoms": 48, "thickness_A": 18.2, "surface_cell": {"a": 6.23, "b": 7.78, "gamma": 90.0}}}, "values": {"mean_surface_energy_J_per_m2": 0.37, "ionisation_energy_eV": [5.83, 5.59], "electron_affinity_eV": [4.2, 3.96], "ionisation_energy_hse06_eV": [6.49, 6.27], "electron_affinity_hse06_eV": [3.95, 3.73], "mean_tensile_surface_stress_averaged_over_directions_N_per_m": 0.2, "outer_atoms_move_out_from_slab_middle_A": [{"S": 0.07}, {"S": 0.05}]}, "ground_state": {"method": "r²SCAN", "program": "dft", "energy_above_hull_meV_per_atom": 0, "magnetic_order": "none"}, "notes_on_the_results": {"notes": ["The surface stress isn't converged with thickness: a thinner slab gives -0.2 N/m.", "Another cut of this face, which the learned potential puts about as low or lower, wasn't calculated to the end or failed a check."]}, "run_times": {"this_property": ["The learned potential PET-OMat, first guess at the structure, which DFT may not use (8 atoms): 9 s on 4 vCPUs (Intel Xeon).", "The learned potential PET-OMat, screening and relaxations of candidate slabs, 3 runs (at most 128 atoms): from 55 s (1 face) to 5.9 min (13 faces) on 16 vCPUs (AMD EPYC), summing to 8.2 min.", "r²SCAN relaxation in a fixed cell, 8 runs (cell with vacuum): from 12 s (24 atoms, 9 k-points, 6 steps) to 66 s (80 atoms, 6 k-points, 5 steps) on 16 vCPUs (AMD EPYC), summing to 4.5 min.", "r²SCAN single point, 8 runs: from 7 s (8 atoms, 80 k-points) to 32 s (16 atoms, 72 k-points) on 4 vCPUs (AMD EPYC), summing to 2.8 min.", "r²SCAN single point, 14 runs: from 12 s (48 atoms, 4 k-points, cell with vacuum) to 3.2 min (96 atoms, 35 k-points, cell with vacuum) on 16 vCPUs (AMD EPYC), summing to 11 min.", "r²SCAN single point with band energies, 4 runs (cell with vacuum): from 35 s (40 atoms, 16 k-points, bands at 28 k-points) to 2.5 min (80 atoms, 12 k-points, bands at 17 k-points) on 16 vCPUs (AMD EPYC), summing to 5.7 min.", "r²SCAN single point with band energies (8 atoms, 75 k-points, bands at 1 k-point): 7 s on 4 vCPUs (AMD EPYC).", "HSE06 single point with band energies (8 atoms, 75 k-points, bands at 3 k-points): 27 s on 16 vCPUs (AMD EPYC).", "HSE06 single point, 4 runs (cell with vacuum): from 29 s (32 atoms, 4 k-points) to 2.2 min (48 atoms, 6 k-points) on 16 vCPUs (AMD EPYC), summing to 4.5 min.", "Together these used 9.4 vCPU-hours.", "These runs were for 5 cuts of its faces together."]}}